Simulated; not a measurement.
{"formula": "LuNbO4", "space_group": "C2/c", "property": "point defect", "of": {"defect": "interstitial O"}, "method": {"name": "HSE06 supercell at one k-point, with the atoms held where r²SCAN left them after a search in PBEsol, and corrected for its size", "program": "VASP 6.6.1, with our DFT code for the band gap and the permittivities, and pydefect 0.10.1 for the correction", "known_error": "This sort of defect wasn't checked systematically, but donors' levels deeper than 0.1 eV were 0.3 eV from measured ones on average, and anion vacancies' 0.5 eV; it binds localised holes less deeply than our study in r²SCAN, by up to 2 eV in the widest gaps."}, "notes": ["Charges from +2 to −2 were calculated, in a supercell of 60 atoms whose images lie 9.7 Å apart. There, at one mean-value k-point, away from Γ, VASP relaxed 16 defect structures with PBEsol, and then, with r²SCAN, the best at each charge that the defect held. A relaxation stops, often at its first step in the second functional, once it is predicted to gain under 4 meV more in the first or 8 meV in the second, and that gain is counted. One that runs out of steps may have up to 50 meV left. The size correction (after Kumagai and Oba) uses a static permittivity of 14 to 30 by axis.", "VASP then ran HSE06 on six of the defect's structures and on the perfect cell, with the atoms held. Those are the states that were stable in r²SCAN or might become so, and the hybrid hasn't tested any other charge. The valence-band top is the perfect cell's highest level, moved by r²SCAN's step from its k-point to the true top, and the gap of 5.2 eV is HSE06's by our DFT code.", "Only its likeliest places were calculated, so a lower one may have been missed. Only the nearest neighbours are listed, so longer bonds may be left out.", "In such a compound of Nb, HSE06's gap may be too wide as well as too narrow, and the levels' depths err with it.", "The remaining notes are on the crystal's structure and ground state.", "In a wide-gap oxide of Ti, V, Nb, Ta, Mo or W, the gap in r²SCAN is typically 0 to 15% below the measured edge of absorption, by our tests."], "caution": "Some of these results are doubtful; see the notes after them.", "structure": {"cell": {"a": 7.014, "b": 10.833, "c": 5.054, "beta": 132.17}, "sites": [["Lu", "4e", 0, 0.1282, 0.25], ["Nb", "4e", 0, 0.6097, 0.25], ["O", "8f", 0.1651, 0.2881, 0.6631], ["O", "8f", 0.2499, 0.0324, 0.793]], "relaxed_in": "r²SCAN", "starting_structure": "a calculated one from the Materials Project"}, "values": {"host_band_gap_eV": 5.23, "stable_charges": null, "transition_levels": [{"charges": "+2/0", "above_valence_band_eV": 0.68, "below_conduction_band_eV": 4.55}, {"charges": "0/-2", "above_valence_band_eV": 2.81, "below_conduction_band_eV": 2.41}]}, "ground_state": {"method": "r²SCAN", "program": "our DFT code", "energy_above_hull_meV_per_atom": 0, "magnetic_order": "none"}, "notes_on_the_results": {"notes": ["The study in r²SCAN has these doubts. A separate search, for the crystal's doping limits, found this defect lower, with a formation energy at the valence-band top of 13.21 eV at a charge of −3. So which charges are stable isn't settled, nor is any level or energy that this undercuts. By this method a hole also traps itself in the perfect crystal, by 0.30 eV, so no more than the rest of its depth binds it to the defect. The hybrid ran only on its structures, so a level beside a charge of −3 isn't settled here either.", "As the Fermi level rises through the gap, the defect's charge seems to go from +2 to 0, then −2. (+2/0) lies 0.68 eV above the valence-band top and 4.55 eV below the conduction-band bottom. It takes more than one electron at once, but there the charge +1 lies 0.07 eV higher, so near that a negative U isn't shown. (0/−2) lies 2.81 eV above the valence-band top and 2.41 eV below the conduction-band bottom. It takes more than one electron at once (negative U), and there the charge −1 lies 0.26 eV higher.", "Counting from the valence-band top, the study from r²SCAN's energies, in the same gap, has (+2/+1) at 0.49 eV; (+1/0) at 0.90 eV; (0/−1) unsettled at 2.68 eV; (−1/−2) at 2.75 eV. That study's energy at a charge of −1 isn't plain r²SCAN's, whose self-interaction tends to spread a carrier. The trapped hole's energy is taken from its orbital, as calculated in the same structure without that carrier.", "At a charge of −2, it has 2 Nb at 2.06 to 2.10 Å, 4 O at 2.32 to 2.39 Å and 2 Lu at 2.47 to 2.50 Å. At a charge of 0, it has 1 O at 1.49 Å. At a charge of +2, it has 2 O at 1.51 Å.", "At a charge of +1, HSE06 leaves a force of 2.3 eV/Å, net of any in the perfect cell, on an atom of a localised state that misses being stable by 0.07 eV, so that state might gain up to some tenths of an eV by relaxing. With self-interaction taken out, the study in r²SCAN traps a hole 2.75 eV from the valence-band top, at a charge of −1. Methods can differ by half an eV or more on such a carrier, even on one structure."]}, "run_times": {"this_property": ["Our DFT code, r²SCAN single point (12 atoms, 75 k-points): 7 s on 4 vCPUs (AMD EPYC).", "Our DFT code, HSE06 single point with band energies (12 atoms, 45 k-points, bands at 6 k-points): 54 s on 16 vCPUs (AMD EPYC).", "Our DFT code, r²SCAN single point with band energies (12 atoms, 128 k-points, bands at 4 k-points): 8 s on 4 vCPUs (AMD EPYC).", "Our DFT code, r²SCAN DFPT Γ-point phonons, permittivity and Born charges with their ground state (12 atoms, 75 k-points, further k-points of its own for the field's response): 22 s on 16 vCPUs (AMD EPYC).", "pydefect, finite-size charge corrections, 29 runs: 2 to 3 s each on 4 vCPUs, summing to 66 s.", "Its runs, timed or not, include those on the perfect crystal, and the semilocal search for the defect's structures."]}}